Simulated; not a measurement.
{"formula": "Zn3BeSe4", "space_group": "I-42m", "property": "phonon spectrum", "method": {"name": "harmonic phonons by finite displacements in r²SCAN", "program": "The DFT code for the forces and phonopy 4.13 for the interpolation, with our own scripts for the force constants and sums", "known_error": "In our tests of r²SCAN on insulators without moments, the highest optical frequency at Γ, without any longitudinal shift, was typically 1.3% from the measured one (91 crystals) and the entropy at 298 K 1.2% (62), with nine in ten within about 6 and 4%, but one soft polar mode was 30% too low."}, "notes": ["The force constants are from frozen waves at 4 distinct wavevectors, on a superlattice that is at least 11 Å across.", "The LO–TO splitting is from Born charges and ε∞ found by perturbation theory with r²SCAN.", "The optical frequencies at Γ are without the shift of the longitudinal modes.", "The sums over the modes are given whether or not the crystal survives to each temperature, and leave out anharmonicity and thermal expansion.", "An instability between the calculated wavevectors could be missed, as could a weak one to a uniform strain.", "The Debye temperature is that of a Debye spectrum with the same mean frequency, and can lie far from the usual one, which rests on the sound waves.", "The dispersion's lines are in the reciprocal axes of the conventional cell, and run from Γ up to the wave that doubles the primitive cell. A point with * is interpolated, which is least sure for the lowest branches, and can make a real mode imaginary. At ζ = 0 the longitudinal modes have their shift for that direction.", "Wavevectors q are in the reciprocal axes of the conventional cell.", "The remaining notes are on the crystal's structure and ground state.", "The gap in r²SCAN is typically 20 to 30% too narrow, by our tests."], "structure": {"cell": {"a": 5.542, "c": 11.049}, "sites": [["Zn", "2a", 0, 0, 0], ["Zn", "4d", 0, 0.5, 0.25], ["Be", "2b", 0, 0, 0.5], ["Se", "8i", 0.2342, 0.2342, 0.3815]], "relaxed_in": "r²SCAN", "starting_structure": "a calculated one from the Alexandria database"}, "values": {"has_imaginary_modes": false, "highest_frequency_cm-1": 487, "optical_frequencies_at_gamma_cm-1": [81, 81, 91, 111, 116, 116, 184, 186, 196, 196, 202, 208, 213, 213, 213, 214, 214, 237, 449, 449, 467], "highest_longitudinal_frequency_at_gamma_cm-1": 487, "frequencies_at_zone_boundary_cm-1": {"q = (1/2, 1/2, 0)": [60, 60, 65, 67, 68, 80, 103, 105, 151, 162, 187, 192, 207, 208, 209, 211, 211, 214, 221, 222, 236, 454, 467, 473], "q = (0, 0, 1)": [65, 65, 69, 69, 75, 92, 96, 96, 119, 143, 198, 205, 206, 206, 209, 210, 210, 215, 215, 222, 248, 461, 461, 486], "q = (1/2, 0, 1/2)": [66, 70, 78, 79, 84, 98, 112, 114, 130, 146, 172, 180, 193, 206, 208, 215, 217, 220, 225, 232, 238, 450, 459, 469]}, "dispersion_cm-1": {"(ζ, 0, 0)": {"ζ = 0": [0, 0, 0, 81, 81, 91, 111, 116, 117, 184, 186, 196, 202, 204, 208, 213, 213, 213, 214, 235, 237, 449, 467, 472], "ζ = 1/4*": [40, 46, 62, 80, 85, 90, 103, 113, 119, 171, 180, 193, 196, 206, 208, 212, 216, 218, 218, 235, 237, 453, 458, 470], "ζ = 1/2*": [65, 72, 74, 76, 90, 102, 109, 113, 123, 154, 167, 185, 190, 205, 211, 217, 218, 220, 223, 231, 237, 452, 459, 468], "ζ = 3/4*": [67, 70, 76, 79, 79, 96, 98, 101, 128, 150, 174, 191, 197, 208, 212, 216, 217, 218, 221, 226, 240, 460, 464, 471], "ζ = 1": [65, 65, 69, 69, 75, 92, 96, 96, 119, 143, 198, 205, 206, 206, 209, 210, 210, 215, 215, 222, 248, 461, 461, 486]}, "(ζ, ζ, 0)": {"ζ = 0": [0, 0, 0, 81, 81, 91, 111, 116, 117, 184, 186, 196, 202, 204, 208, 213, 213, 213, 214, 235, 237, 449, 467, 472], "ζ = 1/8*": [24, 33, 49, 80, 86, 89, 105, 111, 122, 176, 183, 197, 201, 204, 209, 211, 212, 214, 219, 236, 237, 452, 462, 470], "ζ = 1/4*": [44, 63, 73, 81, 85, 90, 97, 103, 123, 170, 183, 187, 201, 206, 207, 211, 213, 215, 225, 233, 237, 458, 459, 465], "ζ = 3/8*": [59, 65, 69, 72, 78, 86, 94, 107, 135, 172, 181, 188, 202, 208, 209, 211, 213, 218, 222, 226, 236, 458, 465, 467], "ζ = 1/2": [60, 60, 65, 67, 68, 80, 103, 105, 151, 162, 187, 192, 207, 208, 209, 211, 211, 214, 221, 222, 236, 454, 467, 473]}, "(0, 0, ζ)": {"ζ = 0": [0, 0, 0, 81, 81, 91, 113, 116, 116, 184, 186, 196, 196, 202, 213, 213, 213, 214, 214, 237, 239, 449, 449, 487], "ζ = 1/4*": [21, 21, 33, 80, 80, 88, 111, 112, 112, 185, 188, 194, 198, 198, 212, 212, 214, 214, 215, 236, 240, 451, 451, 487], "ζ = 1/2*": [40, 40, 65, 78, 78, 83, 106, 106, 107, 177, 190, 194, 202, 202, 212, 212, 214, 214, 215, 231, 244, 455, 455, 487], "ζ = 3/4*": [56, 56, 74, 74, 77, 88, 99, 99, 108, 158, 195, 201, 205, 205, 211, 211, 211, 215, 215, 226, 247, 459, 459, 486], "ζ = 1": [65, 65, 69, 69, 75, 92, 96, 96, 119, 143, 198, 205, 206, 206, 209, 210, 210, 215, 215, 222, 248, 461, 461, 486]}}, "density_of_states": {"bin_width_cm-1": 25, "percent_of_modes": [0, 1, 11, 15, 8, 2, 6, 9, 27, 8, 0, 0, 0, 0, 0, 0, 0, 0, 12, 1]}, "mean_frequency_cm-1": 193, "mean_frequency_by_element_cm-1": {"Zn": 149, "Be": 443, "Se": 164}, "debye_temperature_of_the_mean_frequency_K": 371, "widest_gap_cm-1": 201, "branch_groups": [{"branches": 21, "range_cm-1": [0, 248], "kinetic_energy_percent": {"Se": 56, "Zn": 43}}, {"branches": 3, "range_cm-1": [449, 487], "kinetic_energy_percent": {"Be": 94}}], "zero_point_energy_meV_per_atom": 36.0, "vibrational_free_energy_meV_per_atom": {"50 K": 35, "100 K": 32, "200 K": 13, "298 K": -15, "600 K": -145, "1000 K": -376}, "vibrational_entropy_J_per_K_mol_atoms": {"50 K": 3.6, "100 K": 11.1, "200 K": 23.5, "298 K": 32.3, "600 K": 48.8, "1000 K": 61.4}, "isochoric_heat_capacity_J_per_K_mol_atoms": {"50 K": 7.0, "100 K": 14.7, "200 K": 20.8, "298 K": 22.8, "600 K": 24.4, "1000 K": 24.7}, "isochoric_specific_heat_at_298_K_J_per_g_K": 0.35, "mean_on_site_force_constant_N_per_m": {"Zn": 103, "Be": 108, "Se": 148}, "rms_displacement_along_one_axis_at_298_K_Å": {"Zn": 0.105, "Be": 0.102, "Se": 0.088}, "rms_displacement_along_one_axis_at_0_K_Å": {"Zn": 0.047, "Be": 0.07, "Se": 0.041}, "rms_displacement_by_axis_at_298_K_Å": {"Zn": {"c": 0.105, "perpendicular to c": 0.105}, "Be": {"c": 0.101, "perpendicular to c": 0.102}, "Se": {"c": 0.088, "perpendicular to c": 0.088}}}, "ground_state": {"method": "r²SCAN", "program": "dft", "energy_above_hull_meV_per_atom": 10, "magnetic_order": "none"}, "notes_on_the_results": {"notes": ["The zone's boundary is listed only where a wave doubles the cell. The softest mode there has 53% of its kinetic energy on Zn and 47% on Se, and moves the atoms mostly perpendicular to c. Zn moves furthest."]}, "run_times": {"this_property": ["r²SCAN single point, 11 runs (8 atoms, 128 k-points): 17 to 29 s each on 4 vCPUs (AMD EPYC), summing to 4.1 min.", "r²SCAN single point, 24 runs (16 atoms, 64 k-points): 14 to 19 s each on 16 vCPUs (AMD EPYC), summing to 6.3 min.", "r²SCAN DFPT permittivity and Born charges with their ground state (8 atoms, 5×5×5 k-mesh, further k-points of its own for the field's response): 10 s on 16 vCPUs (AMD EPYC).", "phonopy, phonon spectrum and thermal properties from given force constants (8 atoms): 3 s on 4 vCPUs (AMD EPYC).", "phonopy, phonon density of states from given force constants (8 atoms): 2 s on 4 vCPUs (AMD EPYC).", "phonopy, phonon dispersion from given force constants (8 atoms): 2 s on 4 vCPUs (AMD EPYC).", "Together these used 2.0 vCPU-hours."]}}